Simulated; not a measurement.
{"formula": "K2CuGa3Se6", "space_group": "C2/c", "property": "the band gap as a Kohn–Sham gap plus an explicit derivative discontinuity", "method": {"name": "the GLLB-SC potential, starting from the crystal as relaxed in r²SCAN+rVV10", "program": "GPAW 26.7.0", "run_in": "GLLB-SC", "in_general": "Kuisma and colleagues' potential (2010) models exact exchange, and jumps when an electron is added. It runs self-consistently on the ground state's structure, in any antiferromagnetic order, without spin–orbit coupling. Against measured gaps (Tran and Blaha's list, 2017), at measured cells, ours err by 0.35 eV without bias for 29 common s–p semiconductors. They average 0.8 eV too high for 19 wide-gap insulators, and 0.9 too low for four copper(I) compounds. GPAW gives the levels and the discontinuity, and our own scripts find the band edges. Any check in JDFTx uses pseudopotentials from an atomic solver of our own, since it can't read GPAW's files."}, "values": {"band_gap_in_GLLB-SC_in_eV": 2.74, "excess_of_the_least_direct_gap_over_the_band_gap_in_GLLB-SC_in_eV": 0}, "structure": {"cell": {"a": 10.986, "b": 11.01, "c": 20.649, "beta": 97.7}, "sites": [["K", "8f", 0.0861, 0.1924, 0.0811], ["K", "8f", 0.1706, 0.4331, 0.4187], ["Cu", "8f", 0.2505, 0.3129, 0.2501], ["Ga", "4e", 0, 0.0576, 0.25], ["Ga", "4e", 0, 0.5679, 0.25], ["Ga", "8f", 0.0336, 0.1874, 0.8817], ["Ga", "8f", 0.2173, 0.437, 0.6192], ["Se", "8f", 0.0867, 0.3003, 0.5484], ["Se", "8f", 0.1008, 0.4336, 0.1814], ["Se", "8f", 0.114, 0.0569, 0.6798], ["Se", "8f", 0.1349, 0.1922, 0.3186], ["Se", "8f", 0.1497, 0.3177, 0.82], ["Se", "8f", 0.1887, 0.0741, 0.9518]], "relaxed_in": "r²SCAN+rVV10", "starting_structure": "a measured one from the Crystallography Open Database"}, "notes_on_the_results": {"notes": ["Band gap in GLLB-SC, by GPAW, on the structure that r²SCAN+rVV10 gave: 2.74 eV, direct, at Γ.", "The Kohn–Sham levels lie 1.98 eV apart, and the derivative discontinuity raises the empty ones by 0.76 eV.", "Band gap in r²SCAN+rVV10 itself, by our DFT code in the ground state: 1.66 eV, direct, at Γ."]}, "run_times": {"this_calculation": ["GPAW, GLLB-SC ground state and band-edge search (48 atoms, 9 k-points): 2.0 h on 16 vCPUs (AMD EPYC)."]}}